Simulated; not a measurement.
{"formula": "BaAg2VSeS3", "space_group": "P1", "property": "magnetic moments under pressure", "method": {"name": "r²SCAN, from cells of slightly less and more volume with the shape and atoms relaxed, at 0 K", "program": "dft", "known_error": "In our tests of r²SCAN on three strongly magnetic metals, the net moment's fall with pressure was within 12% of the measured one in two of them, but three times too small in YFe₂, and in 29 crystals whose d ln m/d ln V was 1 or more, another meta-GGA found no magnetic order in half, and typically differed by a factor of two in the rest."}, "notes": ["The remaining notes are on the crystal's structure and ground state.", "r²SCAN can give a metal moments that are too large, or that the real one lacks, and can choose the wrong order."], "caution": "The crystal's structure or ground state is in some doubt; see the notes after the results.", "structure": {"cell": {"a": 6.303, "b": 6.368, "c": 6.4, "alpha": 116.87, "beta": 111.34, "gamma": 99.94}, "sites": [["Ag", "1a", 0, 0, 0], ["Ag", "1a", 0.3729, 0.386, 0.0416], ["Ba", "1a", 0.687, 0.2033, 0.5313], ["V", "1a", 0.2071, 0.7319, 0.5695], ["Se", "1a", 0.8538, 0.3651, 0.1653], ["S", "1a", 0.1704, 0.0598, 0.5462], ["S", "1a", 0.2264, 0.7235, 0.9189], ["S", "1a", 0.5385, 0.681, 0.5382]], "relaxed_in": "r²SCAN", "starting_structure": "a calculated one from the Open Quantum Materials Database"}, "values": {"log_moment_slope_with_log_volume": -0.36, "hydrostatic_bulk_modulus_GPa": 35.6}, "ground_state": {"method": "r²SCAN", "program": "dft", "energy_above_hull_meV_per_atom": 60, "magnetic_order": "ferromagnetic", "kind_of_order_is_decided_in_this_method": false}, "notes_on_the_results": {"notes": ["With 2% less and more volume (steps of 0.02 in ln V), and the shape and atoms relaxed, in the same magnetic order, the pressure changes by +0.77 and −0.65 GPa, which is a bulk modulus of 35.6 GPa. Each 1% of volume changes a by 0.24%, b by 0.41% and c by 0.39%, and the angles too.", "The integral of the spin density's size, which is 0.19 μB per atom, changes by +0.69% when squeezed and by −0.77% when stretched, so d ln m/d ln V is −0.36. The net moment changes by +0.007 and −0.004 μB per formula unit.", "The remaining notes are on the crystal's structure and ground state.", "The magnetic order is undecided, since the lowest states are too close to rank with confidence.", "The ground state's bands, in r²SCAN, touch or overlap only slightly, and that functional can close a real gap."]}, "run_times": {"this_property": ["r²SCAN relaxation in a fixed cell, 11 runs (8 atoms, 8×8×8 k-mesh, spin-polarised): from 98 s (3 steps) to 3.4 min (5 steps) on 16 vCPUs (AMD EPYC), summing to 26 min."]}}